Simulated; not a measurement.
{"formula": "Na2MgPuS4", "space_group": "P2/m", "property": "magnetic ground state among collinear orders", "method": {"name": "r²SCAN", "program": "dft", "known_error": "On compounds of Ce, Yb and the actinides in our tests, it told rightly whether a magnet has a net moment or is an antiferromagnet in 29 of 41, and gave moments to 30 of 43 that have no magnetic order."}, "notes": ["The moments are spins alone, and a site's is that within a sphere whose radius is about 0.4 of its atom's shortest bond.", "A label such as S1 counts that element's sites, in the structure's order.", "The values with spin–orbit coupling rest on a further run, with no atom moved and the spins started along c. All the others leave it out. A small change in an actinide's spin doesn't show that the coupling matters little.", "A partly filled 5f shell has several states in r²SCAN, and a calculation can end in one that is up to 0.1 eV per atom above the lowest, with another gap and another ranking of the magnetic orders.", "The moments on plutonium are the spins alone, without the orbital moment, which opposes the spin and is usually as large or larger. The real moments on plutonium, and their order, may be quite different, or they may vanish. With five 5f electrons plutonium's real moment is about 1 μB at most, and with six it is zero, so a larger spin here doesn't mean a larger real moment.", "r²SCAN puts the filled 5f levels of plutonium too high and the empty ones too low, so the real gap may be much wider than r²SCAN's.", "With spin–orbit coupling a gap in r²SCAN is usually too narrow, so it needn't be nearer the real one than the gap without."], "caution": "Some of these results are doubtful; see the notes after them.", "values": {"magnetic_order": "antiferromagnetic", "kind_of_order_is_decided_in_this_method": true, "net_moment_μB_per_formula_unit": 0.0, "site_moments_μB": {"Pu": [4.0, -4.0], "S1": [0.07, -0.07]}, "with_spin_orbit": {"sizes_of_spin_moments_μB": {"Pu": 3.79}}, "without_it_on_the_same_k_points": {"sizes_of_spin_moments_μB": {"Pu": 4.0}}, "list_of_orders": [{"order": "the ground state's order (spins opposed in all of the Pu–Pu pairs at 3.95 Å, none at 6.62 Å and all at 6.96 Å)", "energy_meV_per_magnetic_atom": -3.3}, {"order": "spins opposed in all of the Pu–Pu pairs at 3.95 Å, none at 6.62 Å and none at 6.96 Å", "energy_meV_per_magnetic_atom": -2.8}, {"order": "spins opposed in all of the Pu–Pu pairs at 3.95 Å, all at 6.62 Å and all at 6.96 Å", "energy_meV_per_magnetic_atom": -2.4}, {"order": "spins opposed in all of the Pu–Pu pairs at 3.95 Å, all at 6.62 Å and none at 6.96 Å", "energy_meV_per_magnetic_atom": -2.4}, {"order": "parallel spins", "energy_meV_per_magnetic_atom": 0}]}, "structure": {"cell": {"a": 6.615, "b": 3.949, "c": 6.955, "beta": 108.64}, "sites": [["Na", "1a", 0, 0, 0], ["Na", "1e", 0.5, 0.5, 0], ["Mg", "1f", 0, 0.5, 0.5], ["Pu", "1g", 0.5, 0, 0.5], ["S", "2m", 0.238, 0, 0.7197], ["S", "2n", 0.255, 0.5, 0.2747]], "relaxed_in": "r²SCAN", "starting_structure": "a calculated one from the Alexandria database"}, "ground_state": {"method": "r²SCAN", "program": "dft", "energy_above_hull_meV_per_atom": 20}, "notes_on_the_results": {"notes": ["By their coarse meshes of k-points, the list's energies can be several meV off.", "Spins are opposed in all of the Pu–Pu pairs at 3.95 Å. The spins form alternating (011) layers, 3.4 Å apart.", "This is the lowest state found from eight collinear starts. The list's distances and energies, per Pu, are from rougher runs with fewer k-points, on the structure relaxed from parallel spins. With the full k-points, and relaxed only where that promised a gain, this state lies 3.2 meV per Pu below parallel spins. Relaxing this order promised next to no gain, so its structure is the one to which the parallel start relaxed. The list leaves out further states, from +0.1 up.", "A run with spin–orbit coupling can settle in several states, so it was started both afresh and from the saved density of a run without the coupling. The start from the density gives the values with the coupling, since it ended 30 meV per Pu atom below the fresh start, which had a gap of 0.89 eV. These starts can't rule out a still lower state. Each run that read the density was on the DFT code, and its time includes a repeat of the run that saved it."]}}